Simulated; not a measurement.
{"formula": "K3CuS2", "space_group": "R-3c", "property": "effective masses", "method": {"name": "r²SCAN+rVV10 without spin–orbit coupling or phonons, as the bare bands' conductivity masses, averaged over each edge's carriers at 300 K", "program": "The DFT code and BoltzTraP2 26.3.1", "known_error": "We have no test on bands as narrow as its holes', whose masses depend strongly on the functional, and whose real carriers often hop as small polarons, while in our tests the electrons' masses of 12 semiconductors were 8% off HSE06's."}, "notes": ["A carrier's mass is the harmonic mean over directions.", "The distance to the next band is the least at one k-point, among the states within 0.1 eV of the edge.", "Coordinates of k are in the reciprocal axes of the conventional cell.", "The remaining notes are on the crystal's structure and ground state.", "r²SCAN+rVV10 puts Cu's and Ag's filled d levels too high, so such a compound's gap is typically 0.6 to 1.1 eV too narrow, and can close."], "caution": "The crystal's structure or ground state is in some doubt; see the notes after the results.", "structure": {"cell": {"a": 8.541, "c": 16.973}, "sites": [["K", "18e", 0.2798, 0, 0.25], ["Cu", "6b", 0, 0, 0], ["S", "12c", 0, 0, 0.1248]], "relaxed_in": "r²SCAN+rVV10", "starting_structure": "a calculated one, made by putting other elements into a structure from the Materials Project or the Crystallography Open Database and relaxing it with the learned potential PET-OMat"}, "values": {"electron_mass_mₑ": 0.47, "electron_masses_by_direction_mₑ": {"in the ab plane": 0.56, "along c": 0.35}, "electron_density_of_states_mass_mₑ": 0.47, "effective_density_of_conduction_states_at_300_K_per_cm3": 8.1e+18, "conduction_bottom_at": "Γ", "distance_to_the_next_conduction_band_eV": 0.87, "hole_mass_mₑ": 13, "hole_masses_by_direction_mₑ": {"in the ab plane": 35, "along c": 5.9}, "hole_density_of_states_mass_mₑ": 20, "effective_density_of_valence_states_at_300_K_per_cm3": 2.2e+21, "valence_top_at": "zone-boundary point k = (0, 0.5, 1)", "distance_to_the_next_valence_band_eV": 0.0}, "ground_state": {"method": "r²SCAN+rVV10", "program": "dft", "energy_above_hull_meV_per_atom": 0, "magnetic_order": "none"}, "notes_on_the_results": {"notes": ["The remaining notes are on the crystal's structure and ground state.", "Learned potentials relaxed some other structures of this formula and put them higher, and DFT didn't calculate them, so one may still be lower."]}, "run_times": {"this_property": ["r²SCAN+rVV10 single point with band energies, 2 runs (12 atoms, 3×3×3 k-mesh): 13 s (bands at 26 k-points) and 13 s (bands at 12 k-points) on 4 vCPUs (Intel Xeon).", "r²SCAN+rVV10 single point with band energies, 4 runs (12 atoms, 3×3×3 k-mesh): from 6 s (bands at 137 k-points) to 13 s (bands at 320 k-points) on 16 vCPUs (AMD EPYC), summing to 35 s.", "BoltzTraP2, band interpolation and Boltzmann transport (12 atoms, 5 bands, 288 irreducible k-points): 9 s on 4 vCPUs (AMD EPYC).", "Together these used 12 vCPU-minutes."]}}